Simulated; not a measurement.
{"material": "amorphous Si₈₅B₁₅ at 2.456 g/cm³", "nominal_atomic_percent": {"B": 15.0, "Si": 85.0}, "how_its_cells_were_made": "Learned potentials (NEPs) cooled 6 melts of about 100 atoms (starting temperature 2300 to 2600 K) at 5.1 to 360 K/ps, at the stated density. Of several coolings of each, the amorphous one of lowest energy was annealed by the learned potential PET-MAD. The amorphous ones were 6 from NEP89. VASP, in r²SCAN+rVV10 without spin, then relaxed each glass's atoms at 0 K. Springs hindered gas molecules from forming while it was hot. The density is an input. So fast a quench leaves far more dangling bonds than a real film has, and the composition may really crystallise or unmix.", "cells": 6, "density": {"method": "It's an input.", "g_per_cm3": 2.46}, "pressure": {"method": "The static pressure at that density, in r²SCAN+rVV10 by our DFT code.", "known_error": "It was within 1.5 GPa of VASP's in 19 films. It depends on the quench, and isn't a prediction of a deposited film's stress.", "gpa": 1.9}, "thermal_conductivity": {"method": "Calculated by the harmonic theory of Allen and Feldman, in r²SCAN+rVV10 without spin, by our plane-wave PAW DFT code. That relaxed each cell's atoms again at its volume, to 0.003 eV/Å, and found its force constants by perturbation theory, at 500 eV and the k-point (¼, ¼, ¼). They were interpolated to 4×4×4 wavevectors. The long-ranged forces of the Born charges are left out in every cell, where the filled and empty levels at that k-point, which may be a defect's, lie within 0.5 eV, and the levels there are smeared by 0.05 eV. A mode's diffusivity sums its couplings to the others by the heat flux, and we gave that sum's delta function a Gaussian's standard deviation of 1.1 to 1.2 meV, which is four spacings of the lower half of the modes. The modes have Bose–Einstein statistics, and the structure is frozen at every temperature. Anharmonicity, the long free paths of sound waves, any electrons' heat and a film's interfaces are left out.", "known_error": "It failed its check, and can read far too low. For 17 films of silicon nitride, silicon and carbon at room temperature, it gave a median 0.7 of the measured value, and 0.4 to 1.0 for eight in ten. It told them apart no better than one constant does. Hydrogenated silicon came out at a third of the measured value, and a bulk diamond-like carbon at under a tenth. Three carbon films read 0.8 to 1.5 at room temperature, and 0.4 to 0.9 at 100 K.", "numerical_tests": "In tests on ten networks' cells, more k-points moved the value at 300 K by 1% or less, and the Born charges' forces by up to 3%. Twice the atoms raised silicon's by 11%. VASP's force constants, with our own sum, agreed within about 1% in one cell.", "cautions": ["Some of these results are doubtful; see the notes after them."], "at_300_k_w_per_m_k": 0.747, "its_standard_error_over_the_cells": 0.01, "by_cell_at_300_k_w_per_m_k": {"1": 0.723, "2": 0.701, "3": 0.781, "4": 0.734, "5": 0.787, "6": 0.758}, "thermal_diffusivity_at_300_k_mm2_per_s": 0.402, "by_temperature_w_per_m_k": {"100 K": 0.442, "150 K": 0.585, "200 K": 0.668, "250 K": 0.717, "300 K": 0.747, "400 K": 0.781, "500 K": 0.798, "600 K": 0.808}, "notes_on_the_results": {"cautions": ["In cells 5 and 6, halving or doubling the Gaussian changes the value at 300 K by 10 to 12%.", "In cells 2, 3, 4, 5 and 6, halving or doubling the Gaussian changes the value at 100 K by 11 to 19%."]}}, "minimum_thermal_conductivity": {"method": "Cahill and Pohl's formula, for comparison, with the speeds of sound from Voigt's averages of VASP's r²SCAN+rVV10 elastic constants. For those a learned potential proposed how the ions follow a strain.", "known_error": "For 17 films, the value at 300 K was a median 0.75 of the measured one, and 0.55 to 1.5 for eight in ten. It told them apart no better than one constant does.", "longitudinal_and_transverse_speeds_km_per_s": [8.04, 4.48], "at_300_k_w_per_m_k": 1.1, "at_high_temperature_w_per_m_k": 1.4}, "thermodynamics": {"method": "Our harmonic sums over the same r²SCAN+rVV10 modes of our DFT code, at constant volume.", "known_error": "They weren't checked against measurements. They leave out anharmonicity, expansion, the glass transition and the configurational entropy.", "heat_capacity_j_per_g_k": {"100 K": 0.301, "150 K": 0.471, "200 K": 0.601, "250 K": 0.693, "300 K": 0.758, "400 K": 0.839, "500 K": 0.883, "600 K": 0.91}, "vibrational_entropy_at_300_k_j_per_k_and_mole_of_atoms": 19.4, "zero_point_energy_mev_per_atom": 65.3}, "vibrations": {"method": "Our sums over the same harmonic r²SCAN+rVV10 modes and Allen–Feldman diffusivities of our DFT code, with the cells pooled. A participation ratio is 1 where all atoms share a mode's energy equally.", "known_error": "They weren't checked against measurements. In four cells of various glasses, VASP's wavenumbers agreed within about 5 cm⁻¹ (root mean square). So small a cell describes the lowest band poorly, and overstates a localised mode's participation ratio.", "columns": ["per cent of the modes", "their mean diffusivity in mm²/s", "per cent of the conductivity at 300 K", "their mean participation ratio at Γ"], "by_wavenumber_per_cm": {"0 to 100": [4.4, 1.309, 18.3, 0.39], "100 to 200": [25.4, 0.536, 41.9, 0.51], "200 to 300": [12.6, 0.529, 19.1, 0.43], "300 to 400": [16.6, 0.315, 13.4, 0.43], "400 to 500": [22.6, 0.132, 6.6, 0.34], "500 to 600": [9.2, 0.038, 0.7, 0.15], "600 to 700": [4.2, 0.009, 0.1, 0.04], "700 to 800": [2.8, 0.006, 0.0, 0.03], "800 to 900": [1.3, 0.002, 0.0, 0.03], "900 to 1000": [0.8, 0.0, 0.0, 0.03], "1000 to 1100": [0.2, 0.0, 0.0, 0.03]}}, "run_times": ["r²SCAN+rVV10 relaxation, perturbation theory and Allen–Feldman sums in our DFT code, 6 runs (97 to 104 atoms): 539 to 725 s each on 16 vCPUs (AMD EPYC)."]}